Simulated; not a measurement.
{"series": "S in place of Si at the interfaces of MoSi2 (C11b)", "what_changes": "the other material or the faces that meet", "about": "These values are gathered from the members' own records, and the series may have further members that aren't given here. A pair of members is compared in the methods that have both. The methods disagree on it if two put it in opposite orders, each by more than any stated margin, and it's otherwise too close to tell if one is within that margin. Signs are counted likewise. A percentage is null where the mean size is within the margin. Agreement between methods doesn't show that they're right.", "quantities": [{"quantity": "segregation energy, in eV: the guest's lowest form at the interface less its lowest in the bulk, so negative where it's bound", "methods_and_checks": [{"for": ["coincidence interface of tetragonal MoSi2(110) with two sheets of graphene"], "about": "r²SCAN+rVV10 relaxations, from a learned potential's search, with the other methods as single points on those structures, scaled to their own lattices. They're at 0 K, with one guest in a small periodic cell. A guest is kept to its named sort of site, in the bulk too, though it may prefer another. In our tests on 6 cases at interfaces, twice the area moved the lowest segregation energy by 0.04 eV on average (8% of the mean size, and at most 0.11 eV), and the change in the work of separation by 0.07 eV on average (8% of the mean size, and at most 0.18 eV). Harder searches on other potentials found a form over 0.05 eV lower, in the bulk or at the interface, in none of 20 random cases, and on the faces in 4 of 20. None of those tests had a compound wire or SiO2. The perfect crystal's energy, from which a segregation energy counts, is corrected to a cell of 432 sites, by a method's own change there, or else by that of r²SCAN (or RPBE, for RPBE+D4). In MoSi2 and WSi2 a defect's energy can converge slowly with the cell's size. So a weak binding's sign may differ at a lower coverage. Too few measurements could be compared to pass or fail our segregation energies at interfaces. Against the only one, a loosely measured enthalpy at Al's interface with Al₂O₃, r²SCAN bound the guest too weakly, by 57% of the measured size."}, {"for": ["coincidence interface of tetragonal MoSi2(110) with TiN(001)", "coincidence interface of tetragonal MoSi2(110) with β-Si3N4(0001)", "coincidence interface of tetragonal MoSi2(110) with N-terminated TiN(111)", "coincidence interface of tetragonal MoSi2(110) with Si-terminated 3C-SiC(111)", "coincidence interface of tetragonal MoSi2(110) with N-terminated WC-type TaN(0001)", "coincidence interface of tetragonal MoSi2(110) with Ti(0001)", "coincidence interface of tetragonal MoSi2(110) with Ru(0001)", "coincidence interface of tetragonal MoSi2(110) with Ti-terminated TiN(111)", "coincidence interface of tetragonal MoSi2(110) with bcc Ta(110)", "coincidence interface of tetragonal MoSi2(110) with Ta-terminated WC-type TaN(0001)", "coincidence interface of tetragonal MoSi2(110) with N-terminated wurtzite AlN(000-1)", "metastable form of the coincidence interface of tetragonal MoSi2(110) with O-terminated α-quartz SiO2(0001)", "coincidence interface of tetragonal MoSi2(110) with O-terminated α-quartz SiO2(0001)"], "about": "r²SCAN relaxations, from a learned potential's search, with the other methods as single points on those structures, scaled to their own lattices. They're at 0 K, with one guest in a small periodic cell. A guest is kept to its named sort of site, in the bulk too, though it may prefer another. In our tests on 6 cases at interfaces, twice the area moved the lowest segregation energy by 0.04 eV on average (8% of the mean size, and at most 0.11 eV), and the change in the work of separation by 0.07 eV on average (8% of the mean size, and at most 0.18 eV). Harder searches on other potentials found a form over 0.05 eV lower, in the bulk or at the interface, in none of 20 random cases, and on the faces in 4 of 20. None of those tests had a compound wire or SiO2. The perfect crystal's energy, from which a segregation energy counts, is corrected to a cell of 432 sites, by a method's own change there, or else by that of r²SCAN (or RPBE, for RPBE+D4). In MoSi2 and WSi2 a defect's energy can converge slowly with the cell's size. So a weak binding's sign may differ at a lower coverage. Too few measurements could be compared to pass or fail our segregation energies at interfaces. Against the only one, a loosely measured enthalpy at Al's interface with Al₂O₃, r²SCAN bound the guest too weakly, by 57% of the measured size."}, {"for": ["coincidence interface of tetragonal MoSi2(110) with hcp Co(0001)"], "about": "A guest is kept to its named sort of site, in the bulk too, though it may prefer another. In our tests on 6 cases at interfaces, twice the area moved the lowest segregation energy by 0.04 eV on average (8% of the mean size, and at most 0.11 eV), and the change in the work of separation by 0.07 eV on average (8% of the mean size, and at most 0.18 eV). Harder searches on other potentials found a form over 0.05 eV lower, in the bulk or at the interface, in none of 20 random cases, and on the faces in 4 of 20. None of those tests had a compound wire or SiO2. The perfect crystal's energy, from which a segregation energy counts, is corrected to a cell of 432 sites, by a method's own change there, or else by that of r²SCAN (or RPBE, for RPBE+D4). In MoSi2 and WSi2 a defect's energy can converge slowly with the cell's size. So a weak binding's sign may differ at a lower coverage. Too few measurements could be compared to pass or fail our segregation energies at interfaces. Against the only one, a loosely measured enthalpy at Al's interface with Al₂O₃, r²SCAN bound the guest too weakly, by 57% of the measured size."}], "members": [{"member": "coincidence interface of tetragonal MoSi2(110) with two sheets of graphene", "note": "In RPBE+D4, at the interface, the program questioned a state or an energy (dispersion_reference_change).", "r²SCAN+rVV10": -1.87, "rev-vdW-DF2": -1.69, "RPBE+D4": -1.41}, {"member": "coincidence interface of tetragonal MoSi2(110) with TiN(001)", "r²SCAN": -1.58, "PBEsol": -1.38, "RPBE": -1.46}, {"member": "coincidence interface of tetragonal MoSi2(110) with β-Si3N4(0001)", "r²SCAN": -2.04, "PBEsol": -1.81, "RPBE": -1.9}, {"member": "coincidence interface of tetragonal MoSi2(110) with N-terminated TiN(111)", "r²SCAN": -1.62, "PBEsol": -1.42, "RPBE": -1.57}, {"member": "coincidence interface of tetragonal MoSi2(110) with Si-terminated 3C-SiC(111)", "r²SCAN": -2.03, "PBEsol": -1.73, "RPBE": -1.86}, {"member": "coincidence interface of tetragonal MoSi2(110) with N-terminated WC-type TaN(0001)", "note": "The clean interface already has Si near a site of the crystal's Mo (0.3 Å from the plane). Sites here are named by their atoms in the clean cell. So a guest or vacancy in such an atom's place is really on the other sublattice, and its binding includes that antisite's removal, while the other element in its place restores the crystal's order.", "r²SCAN": -1.37, "PBEsol": -1.25, "RPBE": -1.34}, {"member": "coincidence interface of tetragonal MoSi2(110) with Ti(0001)", "note": "Some forms at the interface were set aside, since their host stayed below the clean cell's energy without the guest. So that cell isn't its own lowest form. A form at the interface that relaxed about 1.7 eV lower isn't counted, since in it the host took a lower form of its own, whose gain isn't in that figure.", "r²SCAN": -1.64, "PBEsol": -1.57, "RPBE": -1.53}, {"member": "coincidence interface of tetragonal MoSi2(110) with hcp Co(0001)"}, {"member": "coincidence interface of tetragonal MoSi2(110) with Ru(0001)", "r²SCAN": -1.21, "PBEsol": -1.09, "RPBE": -1.1}, {"member": "coincidence interface of tetragonal MoSi2(110) with Ti-terminated TiN(111)", "r²SCAN": -1.25, "PBEsol": -1.19, "RPBE": -1.18}, {"member": "coincidence interface of tetragonal MoSi2(110) with bcc Ta(110)", "r²SCAN": -1.07, "PBEsol": -0.99, "RPBE": -0.99}, {"member": "coincidence interface of tetragonal MoSi2(110) with Ta-terminated WC-type TaN(0001)", "r²SCAN": -0.94, "PBEsol": -0.89, "RPBE": -0.89}, {"member": "coincidence interface of tetragonal MoSi2(110) with N-terminated wurtzite AlN(000-1)", "r²SCAN": -1.28, "PBEsol": -1.05, "RPBE": -1.19}, {"member": "metastable form of the coincidence interface of tetragonal MoSi2(110) with O-terminated α-quartz SiO2(0001)", "note": "The clean interface is only metastable. In r²SCAN, at the interface, the cell without the guest is magnetic, which may be an artefact. The clean interface already has Mo near a site of the crystal's Si (1.1 Å from the plane). Sites here are named by their atoms in the clean cell. So a guest or vacancy in such an atom's place is really on the other sublattice, and its binding includes that antisite's removal, while the other element in its place restores the crystal's order.", "r²SCAN": -2.49, "PBEsol": -2.05, "RPBE": -2.39}, {"member": "coincidence interface of tetragonal MoSi2(110) with O-terminated α-quartz SiO2(0001)", "note": "The clean interface already has Mo on a site of the crystal's Si (1.3 Å from the plane). Sites here are named by their atoms in the clean cell. So a guest or vacancy in such an atom's place is really on the other sublattice, and its binding includes that antisite's removal, while the other element in its place restores the crystal's order.", "r²SCAN": -2.45, "PBEsol": -1.98, "RPBE": -2.35}]}, {"quantity": "change in the ideal work of separation, in eV for each guest, when the interface is parted into two free faces, with the guest on the face of the wire", "methods_and_checks": [{"for": ["coincidence interface of tetragonal MoSi2(110) with two sheets of graphene"], "about": "r²SCAN+rVV10 relaxations, from a learned potential's search, with the other methods as single points on those structures, scaled to their own lattices. They're at 0 K, with one guest in a small periodic cell. A guest is kept to its named sort of site, in the bulk too, though it may prefer another. In our tests on 6 cases at interfaces, twice the area moved the lowest segregation energy by 0.04 eV on average (8% of the mean size, and at most 0.11 eV), and the change in the work of separation by 0.07 eV on average (8% of the mean size, and at most 0.18 eV). Harder searches on other potentials found a form over 0.05 eV lower, in the bulk or at the interface, in none of 20 random cases, and on the faces in 4 of 20. None of those tests had a compound wire or SiO2. This sort missed its lab check, of the sign of a guest's effect on adhesion. With the guest in the lowest form that counted on either face, r²SCAN (in some cases r²SCAN+rVV10) had the right sign in 12 of 13 cases where it lowers a measured adhesion, and in 6 of 11 where it raises one (3 of 11 before we found values on oxides' faces unsound, and stopped counting them). With the guest kept on the wire's face those were 9 of 13 and 9 of 11. Most of the measurements are loose, and a bare face can be far more reactive than a real one."}, {"for": ["coincidence interface of tetragonal MoSi2(110) with TiN(001)", "coincidence interface of tetragonal MoSi2(110) with β-Si3N4(0001)", "coincidence interface of tetragonal MoSi2(110) with N-terminated TiN(111)", "coincidence interface of tetragonal MoSi2(110) with Si-terminated 3C-SiC(111)", "coincidence interface of tetragonal MoSi2(110) with N-terminated WC-type TaN(0001)", "coincidence interface of tetragonal MoSi2(110) with Ti(0001)", "coincidence interface of tetragonal MoSi2(110) with Ru(0001)", "coincidence interface of tetragonal MoSi2(110) with Ti-terminated TiN(111)", "coincidence interface of tetragonal MoSi2(110) with bcc Ta(110)", "coincidence interface of tetragonal MoSi2(110) with Ta-terminated WC-type TaN(0001)", "coincidence interface of tetragonal MoSi2(110) with N-terminated wurtzite AlN(000-1)", "metastable form of the coincidence interface of tetragonal MoSi2(110) with O-terminated α-quartz SiO2(0001)", "coincidence interface of tetragonal MoSi2(110) with O-terminated α-quartz SiO2(0001)"], "about": "r²SCAN relaxations, from a learned potential's search, with the other methods as single points on those structures, scaled to their own lattices. They're at 0 K, with one guest in a small periodic cell. A guest is kept to its named sort of site, in the bulk too, though it may prefer another. In our tests on 6 cases at interfaces, twice the area moved the lowest segregation energy by 0.04 eV on average (8% of the mean size, and at most 0.11 eV), and the change in the work of separation by 0.07 eV on average (8% of the mean size, and at most 0.18 eV). Harder searches on other potentials found a form over 0.05 eV lower, in the bulk or at the interface, in none of 20 random cases, and on the faces in 4 of 20. None of those tests had a compound wire or SiO2. This sort missed its lab check, of the sign of a guest's effect on adhesion. With the guest in the lowest form that counted on either face, r²SCAN (in some cases r²SCAN+rVV10) had the right sign in 12 of 13 cases where it lowers a measured adhesion, and in 6 of 11 where it raises one (3 of 11 before we found values on oxides' faces unsound, and stopped counting them). With the guest kept on the wire's face those were 9 of 13 and 9 of 11. Most of the measurements are loose, and a bare face can be far more reactive than a real one."}, {"for": ["coincidence interface of tetragonal MoSi2(110) with hcp Co(0001)"], "about": "A guest is kept to its named sort of site, in the bulk too, though it may prefer another. In our tests on 6 cases at interfaces, twice the area moved the lowest segregation energy by 0.04 eV on average (8% of the mean size, and at most 0.11 eV), and the change in the work of separation by 0.07 eV on average (8% of the mean size, and at most 0.18 eV). Harder searches on other potentials found a form over 0.05 eV lower, in the bulk or at the interface, in none of 20 random cases, and on the faces in 4 of 20. None of those tests had a compound wire or SiO2. This sort missed its lab check, of the sign of a guest's effect on adhesion. With the guest in the lowest form that counted on either face, r²SCAN (in some cases r²SCAN+rVV10) had the right sign in 12 of 13 cases where it lowers a measured adhesion, and in 6 of 11 where it raises one (3 of 11 before we found values on oxides' faces unsound, and stopped counting them). With the guest kept on the wire's face those were 9 of 13 and 9 of 11. Most of the measurements are loose, and a bare face can be far more reactive than a real one."}], "members": [{"member": "coincidence interface of tetragonal MoSi2(110) with two sheets of graphene", "note": "In RPBE+D4, at the interface, the program questioned a state or an energy (dispersion_reference_change). In RPBE+D4, on the faces, the program questioned a state or an energy (dispersion_reference_change).", "r²SCAN+rVV10": -0.69, "rev-vdW-DF2": -0.58, "RPBE+D4": -0.67}, {"member": "coincidence interface of tetragonal MoSi2(110) with TiN(001)", "r²SCAN": -1.1, "PBEsol": -0.62, "RPBE": -1.12}, {"member": "coincidence interface of tetragonal MoSi2(110) with β-Si3N4(0001)", "note": "So its faces are metastable, and the value of a guest that disturbs them is unsure by up to about 0.3 eV. ", "r²SCAN": -0.52, "PBEsol": -0.12, "RPBE": -0.57}, {"member": "coincidence interface of tetragonal MoSi2(110) with N-terminated TiN(111)", "note": "Relaxed again without the guest, the host of the form on the MoSi2 ends in another form, 0.27 eV below the clean parted cell in r²SCAN. The guest's energies there count from that host. If it takes that form only once the guest has gone, they're too high by as much. The host's moves on the faces count from a stored cell, which moves by up to 1.1 Å with no guest. So its faces are metastable, and the value of a guest that disturbs them is unsure by up to about 0.3 eV.", "r²SCAN": -2.28, "PBEsol": -2.16, "RPBE": -2.17}, {"member": "coincidence interface of tetragonal MoSi2(110) with Si-terminated 3C-SiC(111)", "note": "In r²SCAN, PBEsol and RPBE, on the faces, the cell without the guest is magnetic, and the guest can change its moments. ", "r²SCAN": -0.56, "PBEsol": -0.25, "RPBE": -0.66}, {"member": "coincidence interface of tetragonal MoSi2(110) with N-terminated WC-type TaN(0001)", "note": "Relaxed again without the guest, the host of the form on the MoSi2 ends in another form, 0.55 eV below the clean parted cell in r²SCAN. The guest's energies there count from that host. If it takes that form only once the guest has gone, they're too high by as much. So its faces are metastable, and the value of a guest that disturbs them is unsure by up to about 0.9 eV. The clean interface already has Si near a site of the crystal's Mo (0.3 Å from the plane). Sites here are named by their atoms in the clean cell. So a guest or vacancy in such an atom's place is really on the other sublattice, and its binding includes that antisite's removal, while the other element in its place restores the crystal's order.", "r²SCAN": -3.05, "PBEsol": -2.83, "RPBE": -2.87}, {"member": "coincidence interface of tetragonal MoSi2(110) with Ti(0001)", "note": "Some forms at the interface were set aside, since their host stayed below the clean cell's energy without the guest. So that cell isn't its own lowest form. A form at the interface that relaxed about 1.7 eV lower isn't counted, since in it the host took a lower form of its own, whose gain isn't in that figure. In r²SCAN, PBEsol and RPBE, on the faces, the cell without the guest is magnetic, and the guest can change its moments. The clean MoSi2 parts more easily within itself, so this isn't where the joint would break, and its own atoms may also gain by staying on the other face.", "r²SCAN": -0.98, "PBEsol": -0.41, "RPBE": -0.99}, {"member": "coincidence interface of tetragonal MoSi2(110) with hcp Co(0001)"}, {"member": "coincidence interface of tetragonal MoSi2(110) with Ru(0001)", "note": "The clean MoSi2 parts more easily within itself, so this isn't where the joint would break, and its own atoms may also gain by staying on the other face.", "r²SCAN": -1.42, "PBEsol": -0.86, "RPBE": -1.44}, {"member": "coincidence interface of tetragonal MoSi2(110) with Ti-terminated TiN(111)", "note": "In r²SCAN, PBEsol and RPBE, on the faces, the cell without the guest is magnetic, and the guest can change its moments. The clean MoSi2 parts more easily within itself, so this isn't where the joint would break, and its own atoms may also gain by staying on the other face.", "r²SCAN": -1.44, "PBEsol": -0.84, "RPBE": -1.39}, {"member": "coincidence interface of tetragonal MoSi2(110) with bcc Ta(110)", "note": "The clean MoSi2 parts more easily within itself, so this isn't where the joint would break, and its own atoms may also gain by staying on the other face.", "r²SCAN": -1.58, "PBEsol": -1.0, "RPBE": -1.54}, {"member": "coincidence interface of tetragonal MoSi2(110) with Ta-terminated WC-type TaN(0001)", "note": "In r²SCAN, on the faces, the cell without the guest is magnetic, which may be an artefact. The clean MoSi2 parts more easily within itself, so this isn't where the joint would break, and its own atoms may also gain by staying on the other face.", "r²SCAN": -1.78, "PBEsol": -1.18, "RPBE": -1.71}, {"member": "coincidence interface of tetragonal MoSi2(110) with N-terminated wurtzite AlN(000-1)", "note": "In r²SCAN, PBEsol and RPBE, on the faces, the cell without the guest is magnetic, and the guest can change its moments. The clean MoSi2 parts more easily within itself, so this isn't where the joint would break, and its own atoms may also gain by staying on the other face. So its faces are metastable, and the value of a guest that disturbs them is unsure by up to about 1.1 eV.", "r²SCAN": -2.31, "PBEsol": -2.02, "RPBE": -2.3}, {"member": "metastable form of the coincidence interface of tetragonal MoSi2(110) with O-terminated α-quartz SiO2(0001)", "note": "The clean interface is only metastable. In r²SCAN, at the interface, the cell without the guest is magnetic, which may be an artefact. In r²SCAN, PBEsol and RPBE, on the faces, the cell without the guest is magnetic, and the guest can change its moments. The clean MoSi2 parts more easily within itself, so this isn't where the joint would break, and its own atoms may also gain by staying on the other face. So its faces are metastable, and the value of a guest that disturbs them is unsure by up to about 1.0 eV. The bare oxygen-rich face is far more reactive than a real one, and the lowest way of pairing its oxygens wasn't searched for. The clean interface already has Mo near a site of the crystal's Si (1.1 Å from the plane). Sites here are named by their atoms in the clean cell. So a guest or vacancy in such an atom's place is really on the other sublattice, and its binding includes that antisite's removal, while the other element in its place restores the crystal's order.", "r²SCAN": -1.55, "PBEsol": -1.6, "RPBE": -1.45}, {"member": "coincidence interface of tetragonal MoSi2(110) with O-terminated α-quartz SiO2(0001)", "note": "The host's moves on the faces count from a stored cell, which moves by up to 0.2 Å with no guest. In r²SCAN, PBEsol and RPBE, on the faces, the cell without the guest is magnetic, and the guest can change its moments. The clean MoSi2 parts more easily within itself, so this isn't where the joint would break, and its own atoms may also gain by staying on the other face. So its faces are metastable, and the value of a guest that disturbs them is unsure by up to about 2.0 eV. The bare oxygen-rich face is far more reactive than a real one, and the lowest way of pairing its oxygens wasn't searched for. The clean interface already has Mo on a site of the crystal's Si (1.3 Å from the plane). Sites here are named by their atoms in the clean cell. So a guest or vacancy in such an atom's place is really on the other sublattice, and its binding includes that antisite's removal, while the other element in its place restores the crystal's order.", "r²SCAN": -1.46, "PBEsol": -1.64, "RPBE": -1.33}]}, {"quantity": "change in the ideal work of separation, in eV for each guest, when the interface is parted into two free faces, with the guest on the face of the other material", "methods_and_checks": [{"for": ["coincidence interface of tetragonal MoSi2(110) with TiN(001)", "coincidence interface of tetragonal MoSi2(110) with Si-terminated 3C-SiC(111)", "coincidence interface of tetragonal MoSi2(110) with Ti(0001)", "coincidence interface of tetragonal MoSi2(110) with Ru(0001)", "coincidence interface of tetragonal MoSi2(110) with Ti-terminated TiN(111)", "coincidence interface of tetragonal MoSi2(110) with bcc Ta(110)", "coincidence interface of tetragonal MoSi2(110) with Ta-terminated WC-type TaN(0001)"], "about": "r²SCAN relaxations, from a learned potential's search, with the other methods as single points on those structures, scaled to their own lattices. They're at 0 K, with one guest in a small periodic cell. A guest is kept to its named sort of site, in the bulk too, though it may prefer another. In our tests on 6 cases at interfaces, twice the area moved the lowest segregation energy by 0.04 eV on average (8% of the mean size, and at most 0.11 eV), and the change in the work of separation by 0.07 eV on average (8% of the mean size, and at most 0.18 eV). Harder searches on other potentials found a form over 0.05 eV lower, in the bulk or at the interface, in none of 20 random cases, and on the faces in 4 of 20. None of those tests had a compound wire or SiO2. This sort missed its lab check, of the sign of a guest's effect on adhesion. With the guest in the lowest form that counted on either face, r²SCAN (in some cases r²SCAN+rVV10) had the right sign in 12 of 13 cases where it lowers a measured adhesion, and in 6 of 11 where it raises one (3 of 11 before we found values on oxides' faces unsound, and stopped counting them). With the guest kept on the wire's face those were 9 of 13 and 9 of 11. Most of the measurements are loose, and a bare face can be far more reactive than a real one."}, {"for": ["coincidence interface of tetragonal MoSi2(110) with hcp Co(0001)"], "about": "A guest is kept to its named sort of site, in the bulk too, though it may prefer another. In our tests on 6 cases at interfaces, twice the area moved the lowest segregation energy by 0.04 eV on average (8% of the mean size, and at most 0.11 eV), and the change in the work of separation by 0.07 eV on average (8% of the mean size, and at most 0.18 eV). Harder searches on other potentials found a form over 0.05 eV lower, in the bulk or at the interface, in none of 20 random cases, and on the faces in 4 of 20. None of those tests had a compound wire or SiO2. This sort missed its lab check, of the sign of a guest's effect on adhesion. With the guest in the lowest form that counted on either face, r²SCAN (in some cases r²SCAN+rVV10) had the right sign in 12 of 13 cases where it lowers a measured adhesion, and in 6 of 11 where it raises one (3 of 11 before we found values on oxides' faces unsound, and stopped counting them). With the guest kept on the wire's face those were 9 of 13 and 9 of 11. Most of the measurements are loose, and a bare face can be far more reactive than a real one."}], "members": [{"member": "coincidence interface of tetragonal MoSi2(110) with TiN(001)", "r²SCAN": -0.03, "PBEsol": 1.02, "RPBE": -0.03}, {"member": "coincidence interface of tetragonal MoSi2(110) with Si-terminated 3C-SiC(111)", "note": "In r²SCAN, PBEsol and RPBE, on the faces, the cell without the guest is magnetic, and the guest can change its moments. ", "r²SCAN": -1.17, "PBEsol": -1.14}, {"member": "coincidence interface of tetragonal MoSi2(110) with Ti(0001)", "note": "Some forms at the interface were set aside, since their host stayed below the clean cell's energy without the guest. So that cell isn't its own lowest form. A form at the interface that relaxed about 1.7 eV lower isn't counted, since in it the host took a lower form of its own, whose gain isn't in that figure. In r²SCAN, PBEsol and RPBE, on the faces, the cell without the guest is magnetic, and the guest can change its moments. The clean MoSi2 parts more easily within itself, so this isn't where the joint would break, and its own atoms may also gain by staying on the other face.", "r²SCAN": -2.48, "PBEsol": -1.83, "RPBE": -2.48}, {"member": "coincidence interface of tetragonal MoSi2(110) with hcp Co(0001)"}, {"member": "coincidence interface of tetragonal MoSi2(110) with Ru(0001)", "note": "The clean MoSi2 parts more easily within itself, so this isn't where the joint would break, and its own atoms may also gain by staying on the other face.", "r²SCAN": -2.14, "PBEsol": -1.65, "RPBE": -2.05}, {"member": "coincidence interface of tetragonal MoSi2(110) with Ti-terminated TiN(111)", "note": "In r²SCAN, PBEsol and RPBE, on the faces, the cell without the guest is magnetic, and the guest can change its moments. The clean MoSi2 parts more easily within itself, so this isn't where the joint would break, and its own atoms may also gain by staying on the other face.", "r²SCAN": -3.0, "PBEsol": -2.25, "RPBE": -2.88}, {"member": "coincidence interface of tetragonal MoSi2(110) with bcc Ta(110)", "note": "The clean MoSi2 parts more easily within itself, so this isn't where the joint would break, and its own atoms may also gain by staying on the other face.", "r²SCAN": -3.16, "PBEsol": -2.38, "RPBE": -2.98}, {"member": "coincidence interface of tetragonal MoSi2(110) with Ta-terminated WC-type TaN(0001)", "note": "In r²SCAN, on the faces, the cell without the guest is magnetic, which may be an artefact. The clean MoSi2 parts more easily within itself, so this isn't where the joint would break, and its own atoms may also gain by staying on the other face.", "r²SCAN": -3.75, "PBEsol": -3.04, "RPBE": -3.61}]}]}